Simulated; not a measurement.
{"formula": "Ca3MoN4", "space_group": "Pmn2_1", "property": "Bader charges", "method": {"name": "r²SCAN, with Bader's analysis of the density", "program": "our DFT code", "known_error": "In our tests on over 100 crystals, our DFT code's and VASP's mean charges of an element differed by 0.01 e in the median, and by about 0.3 e at most, in perchlorates, where our DFT code's match a calculation with all the electrons."}, "notes": ["Sites are numbered by element in the order of the structure's list, and are given only where an element's atoms differ by 0.05 e or more.", "A Bader charge is not an oxidation state: in a salt it's usually smaller, and in an alloy it also counts how the atoms share the space.", "Our own script averages the atoms' charges, and gives any maximum of the density on a bond between two like atoms of a non-metal or metalloid to those atoms.", "The remaining notes are on the crystal's structure and ground state.", "The gap in r²SCAN is typically 20 to 30% too narrow, by our tests."], "values": {"mean_charges_e": {"Ca": 1.48, "Mo": 2.18, "N": -1.65}, "charges_of_unlike_sites_e": {"N1": -1.68, "N2": -1.54, "N3": -1.69}, "mean_basin_volumes_Å3": {"Ca": 13.3, "Mo": 12.2, "N": 19.6}}, "structure": {"cell": {"a": 7.644, "b": 6.61, "c": 5.173}, "sites": [["Ca", "2a", 0, 0.1512, 0], ["Ca", "4b", 0.2436, 0.3276, 0.5], ["Mo", "2a", 0, 0.8241, 0.4552], ["N", "2a", 0, 0.1041, 0.5291], ["N", "2a", 0, 0.8205, 0.1031], ["N", "4b", 0.2113, 0.6876, 0.5335]], "relaxed_in": "r²SCAN", "starting_structure": "a calculated one from the Open Quantum Materials Database"}, "ground_state": {"method": "r²SCAN", "program": "our DFT code", "energy_above_hull_meV_per_atom": 0, "magnetic_order": "none"}, "run_times": {"this_property": ["Our DFT code, r²SCAN single point with Bader charges (16 atoms, 144 k-points): 25 s on 4 vCPUs (AMD EPYC)."]}}